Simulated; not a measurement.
{"subject": "A step of wet etching: the Ga–O bond of Ga(OH)₂(H₂O)–OGa(OH)₂(H₂O), attacked in water by OH⁻, with 3 further water molecules", "context": "The cluster is a free molecule that stands for one site of Ga₂O₃, with no lattice to hold it. A metal starts with at most four neighbours here, fewer than it has in many solids, and so may react far more easily than its film. Its levels include its uptake of water, which is taken to be fast, so they aren't like for like with a nonmetal's. It can take up only the case's own few waters, which it shares with any second metal, so it may still have too few. The etchant is met in TMAH, KOH and ammonia baths. Clusters and etchants are crossed systematically, so this needn't be a workable etch, and one step's rate isn't a film's etch rate.", "cluster_smiles": "[OH][Ga]([OH])(<-[OH2])[O:2][Ga:1]([OH])([OH])<-[OH2]", "etchant_smiles": "[OH-:3]", "numbered_atoms": "1 is the centre, 2 leaves it, and 3 or an atom like it attacks. Protons on N, O, S and halogens are free to move, so the names are of the starting forms.", "total_charge": -1, "method": {"search": "A learned potential (OrbMol-v2), with a correction for the solvent that we fitted to DFT, searched at random for the complexes, intermediates and saddles, with protons passing directly or by way of the other molecules. It kept only paths on which the named etchant breaks the named bond, though a water may bind the centre too, and which leave the cluster's other bonds whole. So an attack by another of the molecules, on another bond or on a capping group may be faster. It also left out structures with a further bridge to a metal, which can be much lower. Most of that search ran on a quicker network that we taught to copy the potential, which then refined the lowest. A second search tried more of the waters on each metal, and other ways of sharing them and their protons, at the minima and saddles of the likelier paths, and a third did so again at those that then seemed to decide the barrier. DFT converged those that seemed clearly lower, and ωB97M-V chose among them. B3LYP-D4 binds each of a metal's ligands about 10 kJ/mol more weakly than ωB97M-V. That, and its liking for H₃O⁺, were then allowed for in choosing those forms, the paths and the side wells. All structures are closed shells, so no path by way of radicals, or of the solid's own electrons and holes, was searched.", "structures_and_vibrations": "B3LYP-D4 in PySCF, in a C-PCM continuum of water with SMD's radii (but at least 2 Å for metals), then converged the lowest candidates, followed each saddle downhill to both its ends by relaxations in short steps, and gave the vibrations, by differences of its forces. Its basis is def2-SVP on H to F, and def2-TZVP on heavier atoms without the main groups' f functions, with diffuse functions on N, chalcogens and halogens. Every structure, vibration and energy here is from DFT or beyond. ", "energies": "Final energies are single points by PySCF, in the def2-TZVPD basis with density fitting, in SMD's continuum of water at 25 °C, with SMD18's radii for Br and I and at least 2 Å for each metal. Elements past Kr have def2's scalar-relativistic core potentials, and there is no other relativity, no spin–orbit coupling and no counterpoise correction. The second continuum is C-PCM, with 1.2 times the van der Waals radii (1.32 Å for H, and at least 2.4 Å for metals) and no surface tensions. The values in a vacuum are on the same structures. There most ions with two or more negative charges don't bind their last electrons, which only the basis holds in. CCSD(T) is a composite estimate of its basis limit in a vacuum, with ωB97M-V's solvation energy added: Hartree–Fock in quadruple zeta, MP2's correlation extrapolated from triple and quadruple zeta (both by PySCF), and Psi4's DLPNO-CCSD(T) less its local MP2 in triple zeta, with its normal cut-offs, but for a tight one on pairs and looser ones on triples. The bases are jun-cc-pV(n+d)Z for H, B to F and Al to Cl, cc-pwCVnZ for the d block, and aug-cc-pwCVnZ less its highest diffuse shell for the heavier p block, with core potentials from Cu on. The d block's outer cores and the heavier p block's d shells are correlated, and other cores are frozen. On 14 small reactions of ours, the local approximation was 0.014 eV (0.6% of their mean size) from canonical CCSD(T) on average, and at most 0.04 eV (3%), and bound every complex a little too weakly.", "charges_and_bond_orders": "Charges, Wiberg's bond orders (both in intrinsic atomic orbitals) and frontier levels are ωB97M-V's in SMD. Atoms are numbered by their lines in that point's own structure, and angles are in degrees.", "free_energies": "A free energy adds to each method's energy the zero-point and thermal terms of a rigid rotor and harmonic oscillator, with Grimme's free-rotor entropy for soft modes, at 1 mol/L. Each state is the lowest arrangement that was found for it, with no symmetry number or entropy of conformers, so values are for one bond. Changes of conformer and of hydrogen bonds, the moves of protons away from an intermediate's centre or within the reactants' and products' complexes, and a metal's uptake of water are all taken to be fast.", "barriers_and_rates": "The barrier is the largest rise in free energy along the path, from the separate reactants, their complex, or any intermediate that is reached before that rise's top. B3LYP-D4, with estimated thermal terms, judges which minima off the path are so reached. But where such a minimum seemed deep enough to raise the barrier, and its way in lay within about 30 kJ/mol of that top, ωB97M-V at 25 °C settles it for all methods. Every method's barrier is along the path that is lowest by ωB97M-V, which needn't be its own lowest. Rates are Eyring's, with no tunnelling or recrossing. The continuum is that of pure water at 25 °C at every temperature, which is a rough stand-in for a hot or concentrated bath, and its own entropy is counted in the energy. Bringing molecules together costs a gas's entropy here, so a barrier from the separate reactants probably grows too fast with temperature, by roughly 15 kJ/mol in 100 K, and these rates give no reliable activation energy."}, "known_errors": "These calculations missed their check against measurements, in every method. On 31 measured rates of molecules in water, ωB97M-V's barriers are 13 kJ/mol (17%) off on average, which is over a hundredfold in rate. It orders 49 of 53 clearly different pairs of molecules' rates rightly, but its differences are about as far off as the measured ones are large. Against 19 etch rates of Si, Ge and their compounds, each taken as one site's barrier, it's 27 kJ/mol (30%) off, and orders only 16 of 21 clear pairs rightly, so it doesn't predict selectivities. Its 22 activation energies are 30 kJ/mol (51%) too low on average. No molecule tested an oxidation, fluoride's attack on Si, or any bond of Si or Ge but Si–O, and nothing tested HfO₂, ZrO₂, a low-k film or any III–V compound but AlN. For metals, ωB97M-V's barriers are 15 kJ/mol (29%) too low on average for eight exchanges on dissolved Al and Ga. Against nine etch rates of metals' oxides they are 44 (54%) too low, and order only 8 of 14 clear pairs rightly. Water's own path also runs in such a bath, so a barrier above water's doesn't mean that this etchant slows the step. In our own tests, three new searches in place of the one, with an earlier and less thorough way of following them up, moved 102 barriers by 4 kJ/mol (6%) on average, 13 of them by over 10, and by at most 26. Converging and vibrating the structures again in a triple-zeta basis on every atom moved 21 smaller cases' barriers by 1.2 kJ/mol (1.4%) on average, and by at most 4. The forces leave out the grid's response. Adding it, on a finer grid, moved 34 structures' free energies by 0.3 kJ/mol on average (0.4% of a typical barrier), and by at most 3.", "separate_reactants": {"about": "The zero of every level is the cluster alone at 1 mol/L, and the etchant together with its waters at 1 mol/L, each in the continuum. The cluster's form has OH(Ga) and OH(Ga)(Ga) in place of the named form's O(Ga)(Ga) and OH₂(Ga), since none was found that is clearly lower by ωB97M-V. Its metal has taken up no more water there, so the other levels include any that it then binds.", "cluster": {"centre": "Ga6", "centre's_charge": 1.41, "centre's_neighbours": [{"atoms": "Ga6–O5", "group": "OH(Ga), which leaves", "length_ang": 1.939, "bond_order": 0.45, "charge": -0.82, "hydrogen_bonds_accepted": 0}, {"atoms": "Ga6–O7", "group": "OH", "length_ang": 1.832, "bond_order": 0.71, "charge": -0.93, "hydrogen_bonds_accepted": 0, "angle_from_the_leaving_atom": 109}, {"atoms": "Ga6–O8", "group": "OH", "length_ang": 1.834, "bond_order": 0.71, "charge": -0.94, "hydrogen_bonds_accepted": 0, "angle_from_the_leaving_atom": 111}, {"atoms": "Ga6–O9", "group": "OH", "length_ang": 1.877, "bond_order": 0.58, "charge": -0.85, "hydrogen_bonds_accepted": 1, "angle_from_the_leaving_atom": 97}], "highest_filled_eV": -10.924, "lowest_empty_eV": 0.273}, "etchant_with_its_waters": {"molecules": "OH⁻ + 3 H₂O", "highest_filled_eV": -9.85}}, "mechanism": "hydrolysis, in which the metal's uptake of water isn't counted as a step of its own", "lowest_path_found": [{"point": "the reactants' complex", "molecules": "Ga₂H₇O₇⁻ + 4 H₂O", "free_energy_at_25_C_kJ_per_mol": {"ωB97M-V": -55.8, "PBE0-D3(BJ)": -55.1, "r²SCAN-D4": -60.2, "LC-ωPBE-D3(BJ)": -47.5, "ωB97M-V in C-PCM": -77.6}, "energy_without_thermal_terms_by_ωB97M-V_kJ_per_mol": -149.9, "centre": "Ga6", "centre's_charge": 1.36, "centre's_neighbours": [{"atoms": "Ga6–O5", "group": "OH(Ga), which leaves", "length_ang": 1.906, "bond_order": 0.49, "charge": -0.85, "hydrogen_bonds_accepted": 0}, {"atoms": "Ga6–O7", "group": "OH", "length_ang": 1.85, "bond_order": 0.67, "charge": -0.89, "hydrogen_bonds_accepted": 1, "angle_from_the_leaving_atom": 110}, {"atoms": "Ga6–O8", "group": "OH", "length_ang": 1.856, "bond_order": 0.64, "charge": -0.89, "hydrogen_bonds_accepted": 1, "angle_from_the_leaving_atom": 110}, {"atoms": "Ga6–O10", "group": "OH", "length_ang": 1.854, "bond_order": 0.67, "charge": -0.91, "hydrogen_bonds_accepted": 1, "angle_from_the_leaving_atom": 99}]}, {"point": "saddle 1", "what": "Between the two ends of its descents, Ga6–O5 breaks.", "unstable_mode_per_cm": "78i", "that_mode_mostly_changes": ["O5–Ga6"], "free_energy_at_25_C_kJ_per_mol": {"ωB97M-V": -27.7, "PBE0-D3(BJ)": -24.6, "r²SCAN-D4": -34.3, "LC-ωPBE-D3(BJ)": -17.9, "ωB97M-V in C-PCM": -52.2}, "energy_without_thermal_terms_by_ωB97M-V_kJ_per_mol": -121.4, "centre": "Ga6", "centre's_charge": 1.33, "centre's_neighbours": [{"atoms": "Ga6–O5", "group": "OH(Ga), which leaves", "length_ang": 2.676, "bond_order": 0.14, "charge": -0.87, "hydrogen_bonds_accepted": 0}, {"atoms": "Ga6–O7", "group": "OH₂", "length_ang": 1.947, "bond_order": 0.45, "charge": -0.73, "hydrogen_bonds_accepted": 0, "angle_from_the_leaving_atom": 83}, {"atoms": "Ga6–O8", "group": "OH", "length_ang": 1.86, "bond_order": 0.63, "charge": -0.9, "hydrogen_bonds_accepted": 1, "angle_from_the_leaving_atom": 77}, {"atoms": "Ga6–O9", "group": "OH", "length_ang": 1.842, "bond_order": 0.7, "charge": -0.95, "hydrogen_bonds_accepted": 0, "angle_from_the_leaving_atom": 73}, {"atoms": "Ga6–O10", "group": "OH", "length_ang": 1.884, "bond_order": 0.6, "charge": -0.9, "hydrogen_bonds_accepted": 1, "angle_from_the_leaving_atom": 177}]}, {"point": "the products' complex", "molecules": "GaH₄O₄⁻ + GaH₅O₄ + 3 H₂O", "free_energy_at_25_C_kJ_per_mol": {"ωB97M-V": -40.8, "PBE0-D3(BJ)": -43.6, "r²SCAN-D4": -48.0, "LC-ωPBE-D3(BJ)": -35.7, "ωB97M-V in C-PCM": -57.9}, "energy_without_thermal_terms_by_ωB97M-V_kJ_per_mol": -130.6, "centre": "Ga6", "centre's_charge": 1.37, "centre's_neighbours": [{"atoms": "Ga6–O5", "group": "OH(Ga), which leaves", "length_ang": 3.818, "bond_order": 0, "charge": -0.9, "hydrogen_bonds_accepted": 1}, {"atoms": "Ga6–O7", "group": "OH₂", "length_ang": 1.955, "bond_order": 0.44, "charge": -0.74, "hydrogen_bonds_accepted": 0}, {"atoms": "Ga6–O8", "group": "OH", "length_ang": 1.841, "bond_order": 0.67, "charge": -0.92, "hydrogen_bonds_accepted": 1}, {"atoms": "Ga6–O9", "group": "OH", "length_ang": 1.848, "bond_order": 0.66, "charge": -0.9, "hydrogen_bonds_accepted": 1}, {"atoms": "Ga6–O10", "group": "OH", "length_ang": 1.842, "bond_order": 0.7, "charge": -0.94, "hydrogen_bonds_accepted": 0}]}], "barrier": {"at_25_C_kJ_per_mol": {"ωB97M-V": 28.1, "PBE0-D3(BJ)": 30.5, "r²SCAN-D4": 25.9, "LC-ωPBE-D3(BJ)": 29.6, "ωB97M-V in C-PCM": 25.5}, "range_over_the_methods_kJ_per_mol": 5.0, "that_range_as_percent_of_ωB97M-V's_barrier": 18, "by_ωB97M-V_it_runs": "from the reactants' complex to saddle 1", "its_parts_by_ωB97M-V_kJ_per_mol": {"energy_in_a_vacuum": 17.1, "the_continuum": 11.4, "zero_point_energy": -3.1, "thermal_enthalpy": -2.3, "minus_T_times_entropy": 5.0}, "the_same_rise_by_the_structures'_B3LYP-D4_kJ_per_mol": 31.6}, "rates": [{"celsius": 25, "barrier_by_ωB97M-V_kJ_per_mol": 28.1, "log10_of_the_rate_per_second_with_1_mol_per_L_of_etchant": {"ωB97M-V": 7.9, "PBE0-D3(BJ)": 7.4, "r²SCAN-D4": 8.2, "LC-ωPBE-D3(BJ)": 7.6, "ωB97M-V in C-PCM": 8.3}}, {"celsius": 80, "barrier_by_ωB97M-V_kJ_per_mol": 29.0, "log10_of_the_rate_per_second_with_1_mol_per_L_of_etchant": {"ωB97M-V": 8.6, "PBE0-D3(BJ)": 8.2, "r²SCAN-D4": 8.9, "LC-ωPBE-D3(BJ)": 8.4, "ωB97M-V in C-PCM": 9.0}}], "net_reaction": {"about": "That bond's reaction with the neutral reagent, between separate molecules in the continuum with no explicit water, each at 1 mol/L but for water, which is pure. The form of [OH][Ga]([OH])(<-[OH2])[O][Ga]([OH])([OH])<-[OH2] that is used has OH(Ga) and OH(Ga)(Ga) in place of the named form's O(Ga)(Ga) and OH₂(Ga), since none was found that is clearly lower by ωB97M-V. Against eight measured equilibria, ωB97M-V's net reactions are 28 kJ/mol (109%) too favourable for the four in which HF replaces a borate's OH, and 6 (47%) off on average for the rest.", "smiles": "O + [OH][Ga]([OH])(<-[OH2])[O][Ga]([OH])([OH])<-[OH2] >> [OH][Ga]([OH])([OH])<-[OH2] + [OH][Ga]([OH])([OH])<-[OH2]", "free_energy_at_25_C_kJ_per_mol": {"ωB97M-V": 36.5, "PBE0-D3(BJ)": 42.8, "r²SCAN-D4": 43.5, "LC-ωPBE-D3(BJ)": 40.7, "CCSD(T)": 33.5, "ωB97M-V in C-PCM": 45.7}, "energy_without_thermal_terms_by_ωB97M-V_kJ_per_mol": 60.7}, "starts_in_the_search": 12968, "series": ["M(OH)₂(H₂O)–OM(OH)₂(H₂O), in which what changes is the element M", "Ga(OH)₂(H₂O) bound to a metal through O, in which what changes is the group that leaves", "Ga(OH)₂(H₂O)–OGa(OH)₂(H₂O) with each etchant"], "structures_ang": {"the separate cluster": ["O 1.829 2.489 -0.461", "Ga 1.471 0.730 -0.141", "O 2.714 -0.422 0.533", "O 0.746 0.030 -1.801", "O -0.100 0.501 0.913", "Ga -1.628 -0.670 0.683", "O -3.132 0.210 1.251", "O -1.444 -2.190 1.691", "O -1.469 -0.899 -1.173", "H 2.620 2.787 0.013", "H 3.601 -0.238 0.189", "H -0.212 -0.399 -1.641", "H 0.670 0.684 -2.516", "H -3.333 0.975 0.692", "H -0.655 -2.691 1.438", "H -0.054 0.915 1.790", "H -1.624 -1.813 -1.457"], "the reactants' complex": ["O 1.285 3.102 -1.613", "Ga 0.088 2.347 -0.431", "O 1.068 2.182 1.147", "O -1.541 3.188 -0.222", "O -0.380 0.587 -1.036", "Ga -1.860 -0.352 -0.286", "O -1.980 -2.033 -1.049", "O -1.576 -0.675 1.520", "O 0.457 -3.208 -0.534", "O -3.197 0.883 -0.639", "O 1.764 -0.928 -1.429", "O 2.599 0.008 1.026", "O 0.792 -1.952 1.934", "H 0.886 3.237 -2.485", "H 0.483 2.080 1.913", "H 2.075 0.859 1.106", "H -2.255 2.528 -0.345", "H -2.189 -1.989 -1.994", "H -0.064 -1.460 1.832", "H -0.443 -2.864 -0.762", "H 1.381 -1.809 -1.198", "H -1.613 0.146 2.033", "H 2.218 -0.638 -0.604", "H -3.987 0.730 -0.101", "H 0.421 0.010 -1.225", "H 3.485 0.198 1.367", "H 0.601 -2.882 0.386", "H 1.481 -1.296 1.688"], "saddle 1": ["O 3.041 0.099 3.462", "Ga 1.914 -0.142 2.009", "O 2.739 0.082 0.336", "O 1.250 -1.882 2.106", "O 0.591 1.154 1.819", "Ga -0.712 1.523 -0.488", "O 0.718 0.409 -1.198", "O -1.930 0.553 0.529", "O -0.041 3.166 0.004", "O -1.706 1.800 -2.065", "O -2.443 -0.600 -3.002", "O -1.138 -2.046 0.810", "O -0.337 -1.912 -1.800", "H 3.325 1.022 3.539", "H 3.307 -0.663 0.089", "H 1.554 0.272 -0.619", "H 1.227 -2.210 3.018", "H 0.382 -0.507 -1.465", "H -2.780 0.517 0.065", "H -0.098 1.076 2.494", "H 0.443 2.992 0.829", "H -1.209 2.314 -2.718", "H -2.411 -0.586 -3.970", "H -2.179 0.321 -2.715", "H -0.286 -2.010 1.316", "H -1.443 -1.103 0.767", "H -1.125 -1.547 -2.274", "H -0.654 -2.090 -0.877"], "the products' complex": ["O 2.418 -1.513 3.003", "Ga 1.262 -1.038 1.635", "O 2.085 0.192 0.460", "O 0.722 -2.584 0.749", "O -0.326 -0.218 2.154", "Ga -1.044 1.505 -1.176", "O 0.528 0.416 -1.584", "O -1.976 0.623 0.144", "O -0.412 3.151 -0.622", "O -1.993 1.634 -2.750", "O 1.520 2.769 1.308", "O -2.889 -1.573 -1.078", "O -0.239 -2.072 -1.707", "H 2.834 -0.733 3.399", "H 3.002 -0.042 0.249", "H 1.195 0.374 -0.811", "H 1.405 -3.270 0.770", "H 0.245 -0.553 -1.720", "H -1.374 0.318 0.871", "H -0.151 0.592 2.655", "H -0.048 3.667 -1.357", "H -2.462 0.809 -2.946", "H 0.825 2.968 0.636", "H 1.807 1.860 1.064", "H -3.250 -2.190 -0.425", "H -2.610 -0.766 -0.557", "H -1.210 -1.995 -1.545", "H 0.134 -2.330 -0.818"]}, "run_times": ["search by a learned potential (OrbMol-v2) plus a model of solvation (28 atoms): 806 s on 32 vCPUs (AMD EPYC).", "convergence of saddles, with the descents to their ends, by B3LYP-D4 in C-PCM water, in PySCF (28 atoms): 711 s on 16 vCPUs (AMD EPYC).", "relaxation of the lowest candidates by B3LYP-D4 in C-PCM water, in PySCF, 2 runs (28 atoms): 400 to 498 s each on 16 vCPUs (AMD EPYC).", "search by a learned potential (OrbMol-v2) plus a model of solvation, 7 runs (11 to 28 atoms): 89 to 751 s each on 16 vCPUs (AMD EPYC, Intel Xeon).", "vibrations by B3LYP-D4 in C-PCM water, in PySCF, 3 runs (28 atoms): 600 to 1,037 s each on 32 vCPUs (AMD EPYC, Intel Xeon).", "def2-TZVPD single points in PySCF, in four functionals in SMD water, and in ωB97M-V also in C-PCM and a vacuum, 3 runs (28 atoms): 698 to 1,094 s each on 8 vCPUs (AMD EPYC).", "relaxation of the lowest candidates by B3LYP-D4 in C-PCM water, in PySCF, 2 runs (17 atoms): 190 to 328 s each on 8 vCPUs (Intel Xeon).", "vibrations by B3LYP-D4 in C-PCM water, in PySCF, 2 runs (17 atoms): 333 to 353 s each on 16 vCPUs (AMD EPYC, Intel Xeon).", "def2-TZVPD single points in PySCF, in four functionals in SMD water, and in ωB97M-V also in C-PCM and a vacuum, 5 runs (3 to 17 atoms): 18 to 477 s each on 4 vCPUs (AMD EPYC).", "relaxation of the lowest candidates by B3LYP-D4 in C-PCM water, in PySCF, 3 runs (3 to 11 atoms): 17 to 134 s each on 4 vCPUs (AMD EPYC).", "vibrations by B3LYP-D4 in C-PCM water, in PySCF, 3 runs (3 to 11 atoms): 7 to 166 s each on 4 vCPUs (AMD EPYC).", "search by a learned potential (OrbMol-v2) plus a model of solvation, 2 runs (3 to 10 atoms): 10 to 220 s each on 4 vCPUs (AMD EPYC)."]}